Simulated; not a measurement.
{"formula": "Hf6Zn7", "space_group": "R-3m", "property": "relaxed structure and formation energy", "method": {"name": "r²SCAN", "program": "dft", "known_error": "On alloys and other crystals with few anions or none in our tests, it missed measured formation enthalpies by 0.05 eV per atom and volumes by 1.5% on average. Its competing phases and elements may have used any of our builds. Put on one zero, their energies agreed within 0.13 meV per atom in nine of ten, but about one magnetic run in fifty ended in another state."}, "notes": ["A learned potential took the relaxation's first steps, and DFT finished it. No distortion of lower symmetry was looked for, except any that an order of spins or orbitals brings, so the crystal may be unstable against one.", "The values with spin–orbit coupling rest on a further run, with no atom moved and the spins started along c. All the others leave it out.", "The hull is built from a list of measured and predicted phases of these elements, in the same method. Most of those were relaxed by a learned potential and then loosely by DFT, which in a few left the potential's cell as it was.", "In our tests the cohesive energies of 22 transition metals missed by 0.4 eV per atom on average, and a compound carries its elements' errors in proportion.", "The states at the Fermi level are averaged over about 0.1 eV.", "A label such as Hf1 counts that element's sites, in the structure's order.", "The formation energy is relative to hcp Hf and hcp Zn.", "Our list of phases has no other structure of this formula, so none was compared.", "r²SCAN can give a metal moments that are too large, or that the real one lacks, and can choose the wrong order."], "values": {"formation_energy_eV_per_atom": -0.256, "energy_above_hull_meV_per_atom": 0, "cohesive_energy_eV_per_atom": 3.98, "band_gap_eV": 0.0, "states_at_fermi_level_per_eV_per_atom": 0.49, "unenhanced_sommerfeld_coefficient_mJ_per_K2_per_mol_of_atoms": 1.15, "density_g_per_cm3": 11.3, "volume_Å3_per_atom": 17.28, "magnetic_order": "antiferromagnetic", "kind_of_order_is_decided_in_this_method": true, "net_moment_μB_per_formula_unit": 0.0, "formation_energy_with_spin_orbit_eV_per_atom": -0.255, "band_gap_with_spin_orbit_eV": 0.0, "states_at_fermi_level_with_spin_orbit_per_eV_per_atom": 0.49, "dimensions_of_bonding": 3, "is_polar": false, "nearest_neighbours_Å": {"Zn–Zn": 2.57, "Hf–Hf": 2.72, "Hf–Zn": 2.91}, "neighbours": {"Hf1": "9 Hf (3 at 3.00, 3 at 3.29 and 3 at 3.31 Å) and 6 Zn (3 at 3.05 and 3 at 3.08 Å)", "Hf2": "12 Zn (3 at 2.98, 3 at 3.04 and 6 at 3.09 Å) and 4 Hf (1 at 2.98 and 3 at 3.14 Å)", "Hf3": "8 Hf at 2.72 to 3.31 Å and 6 Zn at 2.91 Å", "Zn1": "6 Zn at 2.61 Å and 6 Hf at 3.04 Å [icosahedron]", "Zn2": "5 Zn (2 at 2.57, 1 at 2.61 and 2 at 2.63 Å) and 7 Hf at 2.91 to 3.09 Å [icosahedron]"}, "lowest_mixture_of_other_formulas": [{"formula": "HfZn2", "space_group": "Fd-3m", "share_of_atoms": 0.615, "formation_energy_eV_per_atom": -0.288, "structure_is_from": "the Materials Project"}, {"formula": "Hf2Zn", "space_group": "I4/mmm", "share_of_atoms": 0.385, "formation_energy_eV_per_atom": -0.202, "structure_is_from": "the Materials Project"}], "energy_above_that_mixture_meV_per_atom": -1}, "structure": {"cell": {"a": 5.201, "c": 28.771}, "sites": [["Hf", "6c", 0, 0, 0.1658], ["Hf", "6c", 0, 0, 0.3492], ["Hf", "6c", 0, 0, 0.4528], ["Zn", "3a", 0, 0, 0], ["Zn", "18h", 0.1645, 0.8355, 0.7404]], "relaxed_in": "r²SCAN", "before_relaxation": {"source": "a calculated one from the Open Quantum Materials Database", "space_group": "R-3m", "cell": {"a": 5.232, "c": 28.629}, "sites": [["Hf", "6c", 0, 0, 0.1662], ["Hf", "6c", 0, 0, 0.3487], ["Hf", "6c", 0, 0, 0.4532], ["Zn", "3a", 0, 0, 0], ["Zn", "18h", 0.1639, 0.8361, 0.7404]]}}, "notes_on_the_results": {"notes": ["The relaxed crystal is itself among the listed phases, one from OQMD."]}, "run_times": {"relaxation_and_ground_state": ["The learned potential PET-MAD, first guess at the structure, which DFT may not use (13 atoms): 18 s on 4 vCPUs (AMD EPYC).", "r²SCAN single point, 7 runs: from 8 s (13 atoms, 196 k-points, light settings) to 2.6 min (26 atoms, 98 k-points, spin-polarised, light settings) on 4 vCPUs (Intel Xeon), summing to 5.3 min.", "r²SCAN single point, 3 runs (spin-polarised): from 28 s to 49 s (both of those: 26 atoms, 100 k-points, light settings) on 16 vCPUs, summing to 1.8 min.", "r²SCAN single point, 3 runs (26 atoms, spin-polarised): from 4 s (200 k-points) to 4 s (100 k-points, light settings) on one H100 GPU, summing to 13 s.", "r²SCAN relaxation (13 atoms, 196 k-points, spin-polarised, 6 steps): 16 s on 16 vCPUs (AMD EPYC).", "r²SCAN relaxation (26 atoms, 98 k-points, spin-polarised, 5 steps): 77 s on 4 vCPUs (Intel Xeon 6975P-C).", "r²SCAN single point with band energies (26 atoms, 200 k-points, bands at 88 k-points, spin-polarised): 5 s on one H100 GPU.", "r²SCAN single point with density of states (26 atoms, 49 k-points, 392-point k-mesh for the density of states, spin-polarised): 5 s on one H100 GPU.", "r²SCAN+SOC single point with density of states (26 atoms, 49 k-points, 392-point k-mesh for the density of states): 7 s on one H100 GPU.", "Together these used 60 vCPU-minutes and 30 s of an H100."]}}